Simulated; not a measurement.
{"formula": "NbMnRhGa", "space_group": "F-43m", "property": "Bader charges", "method": {"name": "r²SCAN, with Bader's analysis of the density", "program": "our DFT code", "known_error": "In our tests on over 100 crystals, our DFT code's and VASP's mean charges of an element differed by 0.01 e in the median, and by about 0.3 e at most, in perchlorates, where our DFT code's match a calculation with all the electrons."}, "notes": ["A Bader charge is not an oxidation state: in a salt it's usually smaller, and in an alloy it also counts how the atoms share the space.", "Our own script averages the atoms' charges, and gives any maximum of the density on a bond between two like atoms of a non-metal or metalloid to those atoms.", "Electrons between the atoms, as in an electride, count as an atom's unless the density has a maximum there.", "The remaining notes are on the crystal's structure and ground state.", "r²SCAN can give a metal moments that are too large, or that the real one lacks, and can choose the wrong order."], "caution": "The crystal's structure or ground state is in some doubt; see the notes after the results.", "structure": {"cell": {"a": 6.185}, "sites": [["Nb", "4a", 0, 0, 0], ["Mn", "4c", 0.25, 0.25, 0.25], ["Rh", "4d", 0.75, 0.75, 0.75], ["Ga", "4b", 0.5, 0.5, 0.5]], "relaxed_in": "r²SCAN", "starting_structure": "a calculated one from the Open Quantum Materials Database"}, "values": {"mean_charges_e": {"Nb": 0.99, "Mn": 0.22, "Rh": -1.14, "Ga": -0.07}, "mean_basin_volumes_Å3": {"Nb": 14.1, "Mn": 12.4, "Rh": 18.5, "Ga": 14.2}}, "ground_state": {"method": "r²SCAN", "program": "our DFT code", "energy_above_hull_meV_per_atom": 149, "magnetic_order": "antiferromagnetic"}, "notes_on_the_results": {"notes": ["The remaining notes are on the crystal's structure and ground state.", "In its magnetic order, a distortion strains the crystal by up to 0.4%, which is averaged out in the structure that is given."]}, "run_times": {"this_property": ["Our DFT code, r²SCAN single point with Bader charges (8 atoms, 720 k-points, spin-polarised): 3.6 min on 4 vCPUs (Intel Xeon)."]}}